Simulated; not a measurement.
{"formula": "ZrSe2", "space_group": "P-3m1", "property": "relaxed structure and ground state", "method": {"name": "B3LYP", "program": "dft", "in_general": "The crystal is relaxed with density functional theory in a plane-wave PAW code, using B3LYP, a hybrid functional that was fitted to molecules, with a fifth of exact exchange, with spin. DFT starts from a learned potential's guess (PET-MAD or PET-OMat) where that lies near the starting structure, and from the starting structure too where the guess goes far. A few collinear magnetic orders are tried wherever a moment survives, and the relaxation keeps the starting symmetry unless such an order lowers it. All this is at 0 K, for perfectly ordered crystals, without zero-point energy, spin–orbit coupling, a Hubbard U or long-range dispersion forces. Here r²SCAN relaxes each crystal first and searches its magnetic orders. B3LYP then relaxes it again on a coarser k-mesh, and its energy is corrected to the usual mesh by the change that r²SCAN shows between the two. In HSE06, where we tested it, that leaves an error of about 2 meV per atom in an insulator, and up to 20 in a metal. Where both functionals give a crystal no moments and a gap of over 0.15 eV, and r²SCAN shows that the coarser mesh displaces its structure, that is corrected in the same way."}, "caution": "Some of these results are doubtful; see the notes after them.", "structure": {"cell": {"a": 3.872, "c": 9.538}, "sites": [["Zr", "1a", 0, 0, 0], ["Se", "2d", "1/3", "2/3", 0.1626]], "relaxed_in": "B3LYP", "starting_structure": "a calculated one from the Materials Project", "before_relaxation": {"space_group": "P-3m1", "cell": {"a": 3.811, "c": 6.4}, "sites": [["Zr", "1a", 0, 0, 0], ["Se", "2d", "1/3", "2/3", 0.2441]]}}, "values": {"volume_Å3_per_atom": 41.27, "density_g_per_cm3": 3.34, "formation_energy_eV_per_atom": -1.599, "band_gap_eV": 1.79, "least_direct_gap_eV": 2.26, "magnetic_order": "none"}, "notes_on_the_results": {"notes": ["Relaxed ZrSe₂: space group P-3m1, 3 atoms in the primitive cell, 41.27 Å³ per atom, 3.34 g/cm³", "Neighbours: Zr has 6 Se at 2.72 Å [ZrSe₆ octahedron]. Se has 3 Zr at 2.72 Å. The shortest Zr–Zr distance is 3.87 Å.", "The strongest bonds, judged by their lengths, form layers, and the shortest contact between those is Se–Se at 6.81 Å.", "Formation energy: −1.599 eV per atom, from hcp Zr (space group P6_3/mmc) and trigonal Se (space group P3_121).", "Magnetism: no moments.", "r²SCAN had relaxed the crystal to 26.88 Å³ per atom.", "Band gap (B3LYP): 1.79 eV, indirect, from A to L. The least direct gap is 2.26 eV, at A. On this structure r²SCAN's gap is 1.03 eV, from Γ to L, and its least direct gap is 1.48 eV."], "on_the_method": {"caveats": ["Its layers, chains or molecules are all but unbound in this functional, so its volume probably depends on where the relaxation stopped."]}}, "run_times": {"this_calculation": ["r²SCAN single point, 4 runs (3 atoms): from 2 s (72 k-points) to 6 s (400 k-points) on 4 vCPUs, summing to 15 s.", "r²SCAN relaxation, 2 runs (3 atoms): 10 s (288 k-points, 7 steps) and 13 s (576 k-points, 2 steps) on 4 vCPUs.", "B3LYP relaxation, 2 runs (3 atoms): 15 s (72 k-points, 2 steps) and 3.9 min (144 k-points, 22 steps) on 16 vCPUs (AMD EPYC).", "r²SCAN single point with band energies, 2 runs (3 atoms, 72 k-points): 2 s (bands at 22 k-points) and 3 s (bands at 77 k-points) on 4 vCPUs (AMD EPYC).", "B3LYP single point with band energies (3 atoms, 144 k-points, bands at 3 k-points): 25 s on 16 vCPUs (AMD EPYC).", "Together these used 76 vCPU-minutes."]}}